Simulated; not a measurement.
{"formula": "BaZn2(PO4)2", "space_group": "P2_1/c", "property": "point defect", "of": {"defect": "Ba on Zn's site", "site": ["Zn", "4e", 0.4271, 0.0745, 0.7102]}, "method": {"name": "HSE06 supercell at one k-point, with the atoms held where r²SCAN left them after a search in PBEsol, and corrected for its size", "program": "VASP 6.6.1, with our DFT code for the band gap and the permittivities, and pydefect 0.10.1 for the correction", "known_error": "This sort of defect wasn't checked systematically, but donors' levels deeper than 0.1 eV were 0.3 eV from measured ones on average, and anion vacancies' 0.5 eV; it binds localised holes less deeply than our study in r²SCAN, by up to 2 eV in the widest gaps."}, "notes": ["An electron that might trap itself beside it wasn't sought.", "The remaining notes are on the crystal's structure and ground state.", "The gap in r²SCAN is typically 20 to 30% too narrow, by our tests."], "caution": "Some of these results are doubtful; see the notes after them.", "values": {"stable_charges": null, "transition_levels": null}, "structure": {"cell": {"a": 8.594, "b": 9.773, "c": 9.141, "beta": 91.41}, "sites": [["Ba", "4e", 0.2466, 0.0843, 0.1041], ["Zn", "4e", 0.085, 0.6814, 0.0586], ["Zn", "4e", 0.4271, 0.0745, 0.7102], ["P", "4e", 0.0578, 0.0888, 0.742], ["P", "4e", 0.4528, 0.7029, 0.0734], ["O", "4e", 0.0058, 0.0513, 0.3076], ["O", "4e", 0.045, 0.6328, 0.6294], ["O", "4e", 0.0521, 0.1921, 0.6159], ["O", "4e", 0.226, 0.0799, 0.8042], ["O", "4e", 0.297, 0.6528, 0.0096], ["O", "4e", 0.4216, 0.1933, 0.5443], ["O", "4e", 0.4446, 0.6462, 0.6237], ["O", "4e", 0.4947, 0.1111, 0.2962]], "relaxed_in": "r²SCAN", "starting_structure": "a measured one from the Crystallography Open Database"}, "ground_state": {"method": "r²SCAN", "program": "our DFT code", "energy_above_hull_meV_per_atom": 0, "magnetic_order": "none"}, "notes_on_the_results": {"notes": ["Charges from +2 to −2 were calculated, in a supercell of 104 atoms whose images lie 12.4 Å apart. There, at one mean-value k-point, away from Γ, VASP relaxed 16 defect structures with PBEsol, and then, with r²SCAN, the best at each charge that the defect held. A relaxation stops, often at its first step in the second functional, once it is predicted to gain under 4 meV more in the first or 8 meV in the second, and that gain is counted. One that runs out of steps may have up to 50 meV left. The size correction (after Kumagai and Oba) uses a static permittivity of 6.7 to 7.2 by axis. Of two sites it is on the one that is lowest at a charge of 0, by 0.03 eV in PBEsol. Its other charges were started only there, and on another site its levels may differ.", "VASP then ran HSE06 on two of the defect's structures and on the perfect cell, with the atoms held. Those are the states that were stable in r²SCAN or might become so, and the hybrid hasn't tested any other charge. The valence-band top is the perfect cell's highest level, moved by r²SCAN's step from its k-point to the true top, and the gap of 6.1 eV is HSE06's by our DFT code.", "Its levels in HSE06 aren't settled, since the study in r²SCAN, with self-interaction taken out, traps a hole on it, and the hybrid binds it less than that study does, and by under 0.6 eV if at all, on a structure from that study.", "Counting from the valence-band top, the study from r²SCAN's energies, in the same gap, has (+1/0) at 1.26 eV. That study's energy at a charge of +1 isn't plain r²SCAN's, whose self-interaction tends to spread a carrier. The trapped hole's energy is taken from its orbital, as calculated in the same structure without that carrier.", "These further numbers aren't settled. By HSE06's own states, at +1 and 0, (+1/0) lies 0.40 eV above the valence-band top."]}, "run_times": {"this_property": ["Our DFT code, r²SCAN single point (52 atoms, 16 k-points): 14 s on 16 vCPUs (AMD EPYC).", "Our DFT code, HSE06 single point (52 atoms, 8 k-points): 2.9 min on 32 vCPUs (AMD EPYC).", "Our DFT code, r²SCAN single point with band energies (52 atoms, 36 k-points, bands at 4 k-points): 22 s on 16 vCPUs (AMD EPYC).", "Our DFT code, r²SCAN DFPT Γ-point phonons, permittivity and Born charges with their ground state (52 atoms, 16 k-points, further k-points of its own for the field's response): 4.6 min on 16 vCPUs (AMD EPYC).", "pydefect, finite-size charge corrections, 22 runs: 2 to 4 s each on 4 vCPUs (AMD EPYC), summing to 54 s.", "Its runs, timed or not, include those on the perfect crystal, and the semilocal search for the defect's structures."]}}